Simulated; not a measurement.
{"series": "Al0.83Sc0.17N with n In on cation sites, in a cell of 48 formula units, stress-free", "what_changes": "the number n", "about": "These values are gathered from the members' own records, and the series may have further members that aren't given here. A pair of members is compared in the methods that have both. The methods disagree on it if two put it in opposite orders, each by more than any stated margin, and it's otherwise too close to tell if one is within that margin. Signs are counted likewise. A percentage is null where the mean size is within the margin. Agreement between methods doesn't show that they're right.", "quantities": [{"quantity": "the rock salt phase's energy over the wurtzite phase's, in meV per formula unit", "methods_and_checks": ["DFT, from structures that the learned potential PET-MAD proposed. Each semilocal functional has its own relaxations, and any other method is a single point on those of r²SCAN+rVV10. Rock salt's cations are always quasi-random. The nearest checks against measurements follow, for r²SCAN+rVV10. The dopant's share past which rock salt is lower than wurtzite, against where it first appears in films: 33% off on 4 values (mark 25%). This missed our marks. It's 49% against 35 to 40% in AlScN, 37% against 58% in ZnMgO, and 19% against 30% in AlCrN."], "members": [{"member": "n = 0 (Al40Sc8N48)", "r²SCAN+rVV10": 206.4, "r²SCAN": 250.1, "PBEsol": 118.4, "LDA": 99.6, "HSE06": 204.3}, {"member": "n = 1 (Al39Sc8InN48)", "r²SCAN+rVV10": 228.1, "r²SCAN": 272.1, "PBEsol": 142.0, "LDA": 124.5, "HSE06": 228.3}, {"member": "n = 2 (Al38Sc8In2N48)", "r²SCAN+rVV10": 253.0, "r²SCAN": 297.4, "PBEsol": 167.8, "LDA": 151.5, "HSE06": 255.5}, {"member": "n = 4 (Al36Sc8In4N48)", "r²SCAN+rVV10": 272.3, "r²SCAN": 317.6, "PBEsol": 192.8, "LDA": 177.8, "HSE06": 280.7}, {"member": "n = 6 (Al34Sc8In6N48)", "r²SCAN+rVV10": 296.8, "r²SCAN": 342.8, "PBEsol": 222.8, "LDA": 209.5, "HSE06": 310.8}, {"member": "n = 8 (Al32Sc8In8N48)", "r²SCAN+rVV10": 308.0, "r²SCAN": 354.8, "PBEsol": 240.3, "LDA": 228.1, "HSE06": 327.6}], "agreement": {"margin": 2.0, "all methods": {"on_each_member's_sign": {"agree": 6, "disagree": 0}, "on_each_pair's_order": {"agree": 15, "disagree": 0}}, "r²SCAN against r²SCAN+rVV10": {"on_each_member's_sign": {"agree": 6, "disagree": 0}, "on_each_pair's_order": {"agree": 15, "disagree": 0}, "mean_difference": 45.0, "mean_absolute_difference_as_percent_of_the_mean_size": 17.3, "mean_absolute_difference_in_changes_between_members_as_percent_of_their_mean_size": 3.1}, "PBEsol against r²SCAN+rVV10": {"on_each_member's_sign": {"agree": 6, "disagree": 0}, "on_each_pair's_order": {"agree": 15, "disagree": 0}, "mean_difference": -80.1, "mean_absolute_difference_as_percent_of_the_mean_size": 30.7, "mean_absolute_difference_in_changes_between_members_as_percent_of_their_mean_size": 19.6}, "LDA against r²SCAN+rVV10": {"on_each_member's_sign": {"agree": 6, "disagree": 0}, "on_each_pair's_order": {"agree": 15, "disagree": 0}, "mean_difference": -95.6, "mean_absolute_difference_as_percent_of_the_mean_size": 36.7, "mean_absolute_difference_in_changes_between_members_as_percent_of_their_mean_size": 26.0}, "HSE06 against r²SCAN+rVV10": {"on_each_member's_sign": {"agree": 6, "disagree": 0}, "on_each_pair's_order": {"agree": 15, "disagree": 0}, "mean_difference": 7.1, "mean_absolute_difference_as_percent_of_the_mean_size": 3.0, "mean_absolute_difference_in_changes_between_members_as_percent_of_their_mean_size": 21.2}}}, {"quantity": "the wurtzite phase's gap, in eV", "methods_and_checks": ["DFT, from structures that the learned potential PET-MAD proposed. Each semilocal functional has its own relaxations, and any other method is a single point on those of r²SCAN+rVV10. The gap counts a defect's level. The nearest checks against measurements follow. The HSE06 gap, against AlScN, AlBN, AlYN and ZnMgO films: 12% off on 13 values (mark 10%); the changes are 39% off; 7 of 8 go the right way. This missed our marks."], "members": [{"member": "n = 0 (Al40Sc8N48)", "r²SCAN+rVV10": 4.26, "r²SCAN": 4.28, "PBEsol": 3.74, "LDA": 3.73, "HSE06": 5.16}, {"member": "n = 1 (Al39Sc8InN48)", "r²SCAN+rVV10": 4.24, "r²SCAN": 4.26, "PBEsol": 3.69, "LDA": 3.74, "HSE06": 5.07}, {"member": "n = 2 (Al38Sc8In2N48)", "r²SCAN+rVV10": 4.12, "r²SCAN": 4.13, "PBEsol": 3.52, "LDA": 3.69, "HSE06": 4.88}, {"member": "n = 4 (Al36Sc8In4N48)", "r²SCAN+rVV10": 3.74, "r²SCAN": 3.75, "PBEsol": 3.18, "LDA": 3.38, "HSE06": 4.5}, {"member": "n = 6 (Al34Sc8In6N48)", "r²SCAN+rVV10": 3.47, "r²SCAN": 3.48, "PBEsol": 2.93, "LDA": 3.12, "HSE06": 4.23}, {"member": "n = 8 (Al32Sc8In8N48)", "r²SCAN+rVV10": 3.21, "r²SCAN": 3.22, "PBEsol": 2.7, "LDA": 2.88, "HSE06": 3.97}], "agreement": {"margin": 0.03, "all methods": {"on_each_member's_sign": {"agree": 6, "disagree": 0}, "on_each_pair's_order": {"agree": 14, "disagree": 0, "too_close_to_tell": 1}}, "r²SCAN against r²SCAN+rVV10": {"on_each_member's_sign": {"agree": 6, "disagree": 0}, "on_each_pair's_order": {"agree": 14, "disagree": 0, "too_close_to_tell": 1}, "mean_difference": 0.0133, "mean_absolute_difference_as_percent_of_the_mean_size": 0.3, "mean_absolute_difference_in_changes_between_members_as_percent_of_their_mean_size": 1.0}, "PBEsol against r²SCAN+rVV10": {"on_each_member's_sign": {"agree": 6, "disagree": 0}, "on_each_pair's_order": {"agree": 14, "disagree": 0, "too_close_to_tell": 1}, "mean_difference": -0.547, "mean_absolute_difference_as_percent_of_the_mean_size": 14.2, "mean_absolute_difference_in_changes_between_members_as_percent_of_their_mean_size": 7.3}, "LDA against r²SCAN+rVV10": {"on_each_member's_sign": {"agree": 6, "disagree": 0}, "on_each_pair's_order": {"agree": 14, "disagree": 0, "too_close_to_tell": 1}, "mean_difference": -0.417, "mean_absolute_difference_as_percent_of_the_mean_size": 10.9, "mean_absolute_difference_in_changes_between_members_as_percent_of_their_mean_size": 19.1}, "HSE06 against r²SCAN+rVV10": {"on_each_member's_sign": {"agree": 6, "disagree": 0}, "on_each_pair's_order": {"agree": 14, "disagree": 0, "too_close_to_tell": 1}, "mean_difference": 0.795, "mean_absolute_difference_as_percent_of_the_mean_size": 20.7, "mean_absolute_difference_in_changes_between_members_as_percent_of_their_mean_size": 11.5}}}, {"quantity": "the barrier to uniform reversal by the layered hexagonal structure, in meV per formula unit", "methods_and_checks": ["DFT, from structures that the learned potential PET-MAD proposed. Each semilocal functional has its own relaxations, and any other method is a single point on those of r²SCAN+rVV10. A barrier is its top over the starting state, so it leaves out the larger climb from any lower structure on the way. Barriers have no measured values. The nearest checks against measurements follow, for r²SCAN+rVV10. The steepest slope of a uniform reversal's energy against its polarisation, in stress-free cells, against alloy films' coercive fields: 4.0 times as large on 9 values (mark 50%). This missed our marks. In clamped AlScN it's 6 times. Films switch by nuclei and moving walls. That slope's relative changes, against those of coercive fields: the changes are 39% off; 12 of 14 go the right way. This met our marks."], "members": [{"member": "n = 0 (Al40Sc8N48)", "r²SCAN+rVV10": 149.4, "r²SCAN": 158.7, "PBEsol": 116.0, "LDA": 111.7, "HSE06": 146.9}, {"member": "n = 1 (Al39Sc8InN48)", "r²SCAN+rVV10": 162.3, "r²SCAN": 171.8, "PBEsol": 128.2, "LDA": 124.2, "HSE06": 160.0}, {"member": "n = 2 (Al38Sc8In2N48)", "r²SCAN+rVV10": 177.5, "r²SCAN": 187.3, "PBEsol": 141.9, "LDA": 138.1, "HSE06": 175.3}, {"member": "n = 4 (Al36Sc8In4N48)", "r²SCAN+rVV10": 183.8, "r²SCAN": 194.1, "PBEsol": 149.7, "LDA": 146.4, "HSE06": 183.6}, {"member": "n = 6 (Al34Sc8In6N48)", "r²SCAN+rVV10": 194.2, "r²SCAN": 204.6, "PBEsol": 160.9, "LDA": 158.2, "HSE06": 195.2}, {"member": "n = 8 (Al32Sc8In8N48)", "r²SCAN+rVV10": 217.0, "r²SCAN": 227.4, "PBEsol": 183.1, "LDA": 181.2, "HSE06": 218.4}], "agreement": {"margin": 2.0, "all methods": {"on_each_member's_sign": {"agree": 6, "disagree": 0}, "on_each_pair's_order": {"agree": 15, "disagree": 0}}, "r²SCAN against r²SCAN+rVV10": {"on_each_member's_sign": {"agree": 6, "disagree": 0}, "on_each_pair's_order": {"agree": 15, "disagree": 0}, "mean_difference": 9.95, "mean_absolute_difference_as_percent_of_the_mean_size": 5.5, "mean_absolute_difference_in_changes_between_members_as_percent_of_their_mean_size": 2.0}, "PBEsol against r²SCAN+rVV10": {"on_each_member's_sign": {"agree": 6, "disagree": 0}, "on_each_pair's_order": {"agree": 15, "disagree": 0}, "mean_difference": -34.1, "mean_absolute_difference_as_percent_of_the_mean_size": 18.9, "mean_absolute_difference_in_changes_between_members_as_percent_of_their_mean_size": 3.1}, "LDA against r²SCAN+rVV10": {"on_each_member's_sign": {"agree": 6, "disagree": 0}, "on_each_pair's_order": {"agree": 15, "disagree": 0}, "mean_difference": -37.4, "mean_absolute_difference_as_percent_of_the_mean_size": 20.7, "mean_absolute_difference_in_changes_between_members_as_percent_of_their_mean_size": 5.6}, "HSE06 against r²SCAN+rVV10": {"on_each_member's_sign": {"agree": 6, "disagree": 0}, "on_each_pair's_order": {"agree": 15, "disagree": 0}, "mean_difference": -0.8, "mean_absolute_difference_as_percent_of_the_mean_size": 0.9, "mean_absolute_difference_in_changes_between_members_as_percent_of_their_mean_size": 7.1}}}, {"quantity": "the barrier on the lowest free path found, in meV per formula unit", "methods_and_checks": ["DFT, from structures that the learned potential PET-MAD proposed. Each semilocal functional has its own relaxations, and any other method is a single point on those of r²SCAN+rVV10. A barrier is its top over the starting state, so it leaves out the larger climb from any lower structure on the way. On a free path the rows of atoms needn't reverse in step, so its barrier depends on the cell's size. The main method is r²SCAN+rVV10. The other methods have only the saddle that is highest in the main one. Barriers have no measured values. The nearest checks against measurements follow, for r²SCAN+rVV10. The steepest slope of a uniform reversal's energy against its polarisation, in stress-free cells, against alloy films' coercive fields: 4.0 times as large on 9 values (mark 50%). This missed our marks. In clamped AlScN it's 6 times. Films switch by nuclei and moving walls. That slope's relative changes, against those of coercive fields: the changes are 39% off; 12 of 14 go the right way. This met our marks."], "members": [{"member": "n = 0 (Al40Sc8N48)", "r²SCAN+rVV10": 76.8, "r²SCAN": 74.0, "PBEsol": 73.8, "LDA": 76.4, "HSE06": 73.7}, {"member": "n = 1 (Al39Sc8InN48)", "r²SCAN+rVV10": 81.0, "r²SCAN": 78.6, "PBEsol": 77.5, "LDA": 80.2, "HSE06": 78.3}, {"member": "n = 2 (Al38Sc8In2N48)", "r²SCAN+rVV10": 78.7, "r²SCAN": 76.0, "PBEsol": 75.6, "LDA": 78.4, "HSE06": 75.4}, {"member": "n = 4 (Al36Sc8In4N48)", "r²SCAN+rVV10": 80.3, "r²SCAN": 77.7, "PBEsol": 77.2, "LDA": 80.2, "HSE06": 77.6}, {"member": "n = 6 (Al34Sc8In6N48)", "r²SCAN+rVV10": 76.0, "r²SCAN": 72.6, "PBEsol": 73.6, "LDA": 76.9, "HSE06": 71.7}, {"member": "n = 8 (Al32Sc8In8N48)", "r²SCAN+rVV10": 83.7, "r²SCAN": 80.6, "PBEsol": 80.0, "LDA": 83.6, "HSE06": 79.6}], "agreement": {"margin": 2.0, "all methods": {"on_each_member's_sign": {"agree": 6, "disagree": 0}, "on_each_pair's_order": {"agree": 7, "disagree": 0, "too_close_to_tell": 8}}, "r²SCAN against r²SCAN+rVV10": {"on_each_member's_sign": {"agree": 6, "disagree": 0}, "on_each_pair's_order": {"agree": 10, "disagree": 0, "too_close_to_tell": 5}, "mean_difference": -2.83, "mean_absolute_difference_as_percent_of_the_mean_size": 3.6, "mean_absolute_difference_in_changes_between_members_as_percent_of_their_mean_size": 12.5}, "PBEsol against r²SCAN+rVV10": {"on_each_member's_sign": {"agree": 6, "disagree": 0}, "on_each_pair's_order": {"agree": 9, "disagree": 0, "too_close_to_tell": 6}, "mean_difference": -3.13, "mean_absolute_difference_as_percent_of_the_mean_size": 3.9, "mean_absolute_difference_in_changes_between_members_as_percent_of_their_mean_size": 15.2}, "LDA against r²SCAN+rVV10": {"on_each_member's_sign": {"agree": 6, "disagree": 0}, "on_each_pair's_order": {"agree": 9, "disagree": 0, "too_close_to_tell": 6}, "mean_difference": -0.133, "mean_absolute_difference_as_percent_of_the_mean_size": 0.5, "mean_absolute_difference_in_changes_between_members_as_percent_of_their_mean_size": 18.2}, "HSE06 against r²SCAN+rVV10": {"on_each_member's_sign": {"agree": 6, "disagree": 0}, "on_each_pair's_order": {"agree": 9, "disagree": 0, "too_close_to_tell": 6}, "mean_difference": -3.37, "mean_absolute_difference_as_percent_of_the_mean_size": 4.2, "mean_absolute_difference_in_changes_between_members_as_percent_of_their_mean_size": 23.5}}}, {"quantity": "the polarisation that reverses by the layered hexagonal structure, in μC/cm²", "methods_and_checks": ["DFT, from structures that the learned potential PET-MAD proposed. Each semilocal functional has its own relaxations, and any other method is a single point on those of r²SCAN+rVV10. The nearest checks against measurements follow, for r²SCAN+rVV10. The polarisation, against the remanent one of AlScN, AlBN, AlYN, AlGdN, GaScN and ZnMgO films: 7% off on 15 values (mark 10%); the changes are 37% off; 6 of 6 go the right way. This met our marks."], "members": [{"member": "n = 0 (Al40Sc8N48)", "r²SCAN+rVV10": 123.4, "r²SCAN": 123.5, "PBEsol": 122.3, "LDA": 123.8}, {"member": "n = 1 (Al39Sc8InN48)", "r²SCAN+rVV10": 124.1, "r²SCAN": 124.1, "PBEsol": 123.1, "LDA": 124.7}, {"member": "n = 2 (Al38Sc8In2N48)", "r²SCAN+rVV10": 123.7, "r²SCAN": 123.6, "PBEsol": 122.7, "LDA": 124.5}, {"member": "n = 4 (Al36Sc8In4N48)", "r²SCAN+rVV10": 122.2, "r²SCAN": 122.1, "PBEsol": 121.5, "LDA": 123.2}, {"member": "n = 6 (Al34Sc8In6N48)", "r²SCAN+rVV10": 121.5, "r²SCAN": 121.3, "PBEsol": 121.0, "LDA": 122.8}, {"member": "n = 8 (Al32Sc8In8N48)", "r²SCAN+rVV10": 120.8, "r²SCAN": 120.6, "PBEsol": 120.4, "LDA": 122.3}], "agreement": {"margin": 0.3, "all methods": {"on_each_member's_sign": {"agree": 6, "disagree": 0}, "on_each_pair's_order": {"agree": 13, "disagree": 0, "too_close_to_tell": 2}}, "r²SCAN against r²SCAN+rVV10": {"on_each_member's_sign": {"agree": 6, "disagree": 0}, "on_each_pair's_order": {"agree": 14, "disagree": 0, "too_close_to_tell": 1}, "mean_difference": -0.0833, "mean_absolute_difference_as_percent_of_the_mean_size": 0.1, "mean_absolute_difference_in_changes_between_members_as_percent_of_their_mean_size": 8.6}, "PBEsol against r²SCAN+rVV10": {"on_each_member's_sign": {"agree": 6, "disagree": 0}, "on_each_pair's_order": {"agree": 14, "disagree": 0, "too_close_to_tell": 1}, "mean_difference": -0.783, "mean_absolute_difference_as_percent_of_the_mean_size": 0.6, "mean_absolute_difference_in_changes_between_members_as_percent_of_their_mean_size": 21.8}, "LDA against r²SCAN+rVV10": {"on_each_member's_sign": {"agree": 6, "disagree": 0}, "on_each_pair's_order": {"agree": 13, "disagree": 0, "too_close_to_tell": 2}, "mean_difference": 0.933, "mean_absolute_difference_as_percent_of_the_mean_size": 0.8, "mean_absolute_difference_in_changes_between_members_as_percent_of_their_mean_size": 32.1}}}]}